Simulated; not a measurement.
{"formula": "BaY2CuO5", "space_group": "Pnma", "property": "the electronic and static permittivities, Born charges and optical vibrations at Γ", "method": {"name": "the dielectric response, starting from the crystal as relaxed in LDA", "program": "our DFT code", "run_in": "LDA", "as_run": ["Our DFT code calculated the response to a field and the vibrations at Γ by perturbation theory in LDA, for the relaxed crystal, in its magnetic order and averaged over that order's domains. The k-mesh may be coarse for the vibrations. It wasn't refined further, since a small error in their forces would change the static permittivity by under 4%."], "by_quantity": ["birefringence: LDA, of the electrons alone, at long wavelengths; in size", "refractive index: LDA, of the electrons alone, at long wavelengths"], "in_general": "Perturbation theory gives the electronic permittivity and, except in most magnets, the Born charges. Where it can't take the ground state's functional, another stands in. Harmonic vibrations give the ions' part. Against measurements, r²SCAN's electronic permittivity was typically 5% off (HSE06's 2%), at worst 31% high or 66% low, and the top frequency 3%. Across 120 crystals, r²SCAN's static permittivity was typically 4% off below 20, and 21% above. Our DFT code gives the electrons' response and force constants. A repeat uses VASP. Our own scripts take slopes where runs give only forces or Berry phases, impose symmetry and sum rules, find the modes, and apply Gonze and Lee's formulas.", "caveats": ["In our tests r²SCAN's ε∞ was 7% above measurement in GaAs, but 29% in Cu₂O, whose band edge has d states."]}, "caution": "Some of these results are doubtful; see the notes after them.", "values": {"electronic_permittivity": 8.13, "static_permittivity": 21.0, "refractive_index": 2.852, "birefringence": 0.878, "lowest_optical_vibration_at_Γ_in_cm⁻¹": 69, "highest_vibration_at_Γ_without_the_longitudinal_shift_in_cm⁻¹": 606, "highest_vibration_at_Γ_with_the_longitudinal_shift_in_cm⁻¹": 607}, "structure": {"cell": {"a": 11.958, "b": 5.564, "c": 7.016}, "sites": [["Ba", "4c", 0.0952, 0.25, 0.0691], ["Y", "4c", 0.2115, 0.25, 0.6152], ["Y", "4c", 0.4252, 0.25, 0.8972], ["Cu", "4c", 0.3399, 0.25, 0.2857], ["O", "4c", 0.3998, 0.25, 0.5799], ["O", "8d", 0.0664, 0.5073, 0.6668], ["O", "8d", 0.2274, 0.0046, 0.3551]], "relaxed_in": "LDA", "starting_structure": "a measured one from the Crystallography Open Database"}, "notes_on_the_results": {"notes": ["Our DFT code calculated the response to a field and the vibrations at Γ by perturbation theory in LDA, for the relaxed crystal, in its magnetic order and averaged over that order's domains. The k-mesh may be coarse for the vibrations. It wasn't refined further, since a small error in their forces would change the static permittivity by under 4%.", "Electronic permittivity ε∞, with the ions held: 9.57 along a, 9.77 along b and 5.05 along c, with a mean of 8.13. Well below the gap and above the vibrations, the mean gives a refractive index of 2.852, and the birefringence is 0.878. In LDA, whose gaps are usually too narrow, the least direct gap is only 0.64 eV, so the index and the figures that follow from it may be too large. In our tests r²SCAN's ε∞ was 7% above measurement in GaAs, but 29% in Cu₂O, whose band edge has d states.", "Born charges in e, as means over directions, with their range over an element's sites: Ba +2.84, Y +3.70 to +4.12, Cu +1.41, O −2.63 to −2.33.", "Static permittivity, with the ions free and the cell held: 21.5 along a, 22.6 along b and 18.8 along c, with a mean of 21.0. Of the 12.8 that the ions add to the mean, 1.75 comes from the vibration at 315 cm⁻¹ (kinetic energy 72% O and 23% Y), 1.21 from that at 101 cm⁻¹ (59% Ba and 22% O) and 1.11 from that at 224 cm⁻¹ (44% O, 30% Y and 26% Cu). The lowest vibration that adds 0.1 or more is at 99 cm⁻¹ (85% Ba), and adds 0.69. The polar vibrations' mean frequency, weighted by what each adds and taken over inverse squares, is 169 cm⁻¹.", "Optical vibrations at Γ, without the longitudinal shift, run from 69 to 606 cm⁻¹, and number 105. The lowest one's kinetic energy is 78% Ba and 15% Y, and the highest one's 100% O. With the field that a long polar wave brings, the highest frequency in any direction is 607 cm⁻¹."], "on_the_method": {"caveats": ["In LDA, whose gaps are usually too narrow, the least direct gap is only 0.64 eV, so the index and the figures that follow from it may be too large."]}}, "run_times": {"this_calculation": ["Our DFT code, LDA DFPT Γ-point phonons, permittivity and Born charges with their ground state (72 atoms, 54 k-points, spin-polarised): 14 h on 32 vCPUs (AMD EPYC)."]}}